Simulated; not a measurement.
{"formula": "BaAt2·2H2O", "space_group": "C2/c", "property": "relaxed structure and formation energy", "method": {"name": "r²SCAN", "program": "our DFT code", "known_error": "On compounds other than oxides and halides in our tests, it missed measured formation enthalpies by 0.06 eV per atom and volumes by 1.6% on average."}, "notes": ["A learned potential took the relaxation's first steps, and DFT finished it. No distortion of lower symmetry was looked for, except any that an order of spins or orbitals brings, so the crystal may be unstable against one.", "The values with spin–orbit coupling rest on a further run, with no atom moved. All the others leave it out. In our tests on six compounds, our DFT code and VASP differed by 0.01 eV per atom on average in the coupling's effect on the formation energy.", "The hull is built from a list of measured and predicted phases of these elements, in the same method. Most of those were relaxed by a learned potential and then loosely by DFT, which in a few left the potential's cell as it was.", "The formation energy leaves out zero-point energy, which matters with so much hydrogen.", "A label such as H1 counts that element's sites, in the structure's order.", "Our list of phases has no other structure of this formula, so none was compared.", "Nearly all the compounds of At from which the hull is built are copies of like elements' compounds, so a missing competing phase is likelier than usual.", "Spin–orbit coupling, left out unless a result names it, is strong in At. In our r²SCAN tests it raised four astatides' formation energies by 0.2 eV per At atom, lowered KAtF₄'s by as much, and narrowed the astatides' gaps by up to 0.9 eV.", "Astatine has no stable isotope, so this crystal is radioactive.", "The gap in r²SCAN is typically 20 to 30% too narrow, by our tests.", "With spin–orbit coupling a gap in r²SCAN is usually too narrow, so it needn't be nearer the real one than the gap without."], "values": {"formation_energy_eV_per_atom": -1.334, "energy_above_hull_meV_per_atom": 0, "band_gap_eV": 3.27, "gap_is_direct": false, "least_direct_gap_eV": 3.31, "density_g_per_cm3": 5.47, "volume_Å3_per_atom": 20.02, "magnetic_order": "none", "formation_energy_with_spin_orbit_eV_per_atom": -1.286, "band_gap_with_spin_orbit_eV": 2.56, "least_direct_gap_with_spin_orbit_eV": 2.58, "dimensions_of_bonding": 3, "is_polar": false, "nearest_neighbours_Å": {"O–H": 0.98, "H–At": 2.74, "Ba–O": 2.87}, "neighbours": {"Ba": "4 O (2 at 2.87 and 2 at 2.91 Å) and 6 At (2 at 3.74 and 4 at 3.85 Å)", "O": "2 H at 0.98 Å (104° apart) and 2 Ba at 2.87 and 2.91 Å (Ba–O–Ba 107°)", "H1": "1 O at 0.98 Å", "H2": "1 O at 0.98 Å", "At": "2 H at 2.74 Å (64° apart) and 3 Ba (1 at 3.74 and 2 at 3.85 Å)"}, "lowest_mixture_of_other_formulas": [{"formula": "H2O", "space_group": "Cmc2_1", "share_of_atoms": 0.667, "formation_energy_eV_per_atom": -1.045, "structure_is_from": "the Materials Project"}, {"formula": "BaAt2", "space_group": "Pnma", "share_of_atoms": 0.333, "formation_energy_eV_per_atom": -1.816, "structure_is_by_analogy": true}], "energy_above_that_mixture_meV_per_atom": -32}, "structure": {"cell": {"a": 11.407, "b": 7.793, "c": 8.778, "beta": 112.58}, "sites": [["Ba", "4e", 0, 0.0939, 0.25], ["O", "8f", 0.0058, 0.2111, 0.9435], ["H", "8f", 0.0792, 0.2828, 0.9559], ["H", "8f", 0.0668, 0.2839, 0.618], ["At", "8f", 0.2084, 0.4816, 0.3484]], "relaxed_in": "r²SCAN", "before_relaxation": {"source": "a guess, made by putting other elements into another crystal's structure, with its cell estimated from like compounds, by learned potentials and a fit to DFT's volumes", "space_group": "C2/c", "cell": {"a": 11.404, "b": 7.824, "c": 8.746, "beta": 111.14}, "sites": [["Ba", "4e", 0, 0.0761, 0.25], ["O", "8f", 0.0016, 0.2122, 0.9524], ["H", "8f", 0.0717, 0.2891, 0.9629], ["H", "8f", 0.0734, 0.2815, 0.5996], ["At", "8f", 0.202, 0.4778, 0.3551]]}}, "notes_on_the_results": {"notes": ["Through its 4 O, Ba shares edges with 2 Ba. That count leaves out At.", "The formation energy is relative to bcc Ba, O₂ molecules, H₂ molecules and solid At₂ (a calculated form, as the solid has never been made).", "The relaxed crystal is itself among the listed phases, one built by analogy with a form of BaO₂H₄I₂.", "No moments survive from a start with parallel spins.", "The band gap is indirect, from the zone-boundary point k = (1, 0, 0) to Γ. The least direct gap lies at Γ. Here k is in the reciprocal axes of the conventional cell."]}, "run_times": {"relaxation_and_ground_state": ["The learned potential PET-MAD, first guess at the structure, which DFT may not use (18 atoms): 13 s on 4 vCPUs (AMD EPYC).", "Our DFT code, r²SCAN single point, 2 runs (18 atoms): 13 s (18 k-points) and 78 s (30 k-points, spin-polarised) on 4 vCPUs (Intel Xeon).", "Our DFT code, r²SCAN single point (18 atoms, 147 k-points): 16 s on 16 vCPUs (Intel Xeon).", "Our DFT code, r²SCAN relaxation (18 atoms, 30 k-points, 18 steps): 93 s on 16 vCPUs (Intel Xeon).", "Our DFT code, r²SCAN single point with band energies (18 atoms, 30 k-points, bands at 73 k-points): 28 s on 16 vCPUs (Intel Xeon).", "Our DFT code, r²SCAN single point with band energies (18 atoms, 30 k-points, bands at 11 k-points): 29 s on 4 vCPUs (Intel Xeon).", "Our DFT code, r²SCAN+SOC single point with band energies, 2 runs (18 atoms, 18 k-points): 54 s (bands at 10 k-points) and 9.4 min (with a search for the band edges over many further k-points) on 16 vCPUs (Intel Xeon).", "Together these used 3.5 vCPU-hours."]}}